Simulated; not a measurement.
{"formula": "Mg5Pd", "space_group": "P-62m", "property": "optical response and colour of a metal", "method": {"name": "r²SCAN", "program": "dft", "known_error": "In our tests on 21 metals, its reflectance near 633 nm missed the measured one by 4 percentage points in the median, but by 19 to 28 in copper, TiN and AuAl₂, and in an earlier test by 38 in VN."}, "notes": ["The spectrum is that of independent particles, without local fields or spin–orbit coupling. The free electrons' damping isn't calculated, but taken as 0.1 eV. The transitions between bands are smeared by 0.1 eV, and their lifetimes, which would smooth peaks and dips, are left out.", "A reflectance is a flat surface's at normal incidence, and the colour is that of its mirror reflection in daylight. They and ε are means over polarisations. The film is free-standing and has that mean ε, and the sunlight is AM1.5G. The sphere is far smaller than the wavelength, and a value for a range is a mean over photon energy.", "The lowest plasmon is taken as the first energy at which ε₁ rises through zero with an ε₂ under 2, or under 5 if that zero is sharp. The strongest peak of energy loss can lie far higher. Over 8 eV ε₁ often grazes zero, so the plasmon can be many eV wide, and another zero could have counted. Its energy hasn't been tested against measurement."], "caution": "The crystal's structure or ground state is in some doubt; see the notes after the results.", "values": {"unscreened_plasma_energy_of_free_electrons_eV": 6.73, "polarisation_of_plasmon_and_onset": "none, as they are those of the mean ε", "lowest_plasmon_eV": 11.0, "interband_onset_eV": null, "reflectance_percent": {"450 nm": 77, "550 nm": 78, "633 nm": 77, "650 nm": 76}, "permittivity_at_633_nm": {"ε1": -23, "ε2": 25}, "interband_ε2": {"0.5 eV": 81, "0.75 eV": 28, "1 eV": 14, "1.25 eV": 14, "1.5 eV": 26, "2 eV": 23, "3 eV": 6.5, "5 eV": 2.6}, "plasmonic_quality_−ε1/ε2_at_633_nm": 0.89, "colour_CIELAB": {"L*": 91, "a*": -1, "b*": 0, "C*": 1}, "sunlight_absorbed_by_an_opaque_piece_percent": 24, "daylight_through_a_10_nm_film_percent": 19, "width_of_hyperbolic_range_eV": 0.0, "absorption_of_a_small_sphere_in_water_um2_per_um3": {"400 to 700 nm": 12, "700 to 1350 nm": 4.3}, "mean_interband_ε2_from_800_to_2500_nm": 25}, "structure": {"cell": {"a": 5.287, "c": 4.817}, "sites": [["Mg", "2c", "1/3", "2/3", 0], ["Mg", "3g", 0.3139, 0, 0.5], ["Pd", "1a", 0, 0, 0]], "relaxed_in": "r²SCAN", "starting_structure": "a calculated one from the Materials Project"}, "ground_state": {"method": "r²SCAN", "program": "dft", "energy_above_hull_meV_per_atom": 61, "magnetic_order": "none"}, "notes_on_the_results": {"notes": ["The free electrons' plasma energy is 6.73 eV (6.7 across c and 6.8 along c). With the transitions between bands, the lowest plasmon lies at 11.00 eV, where the mean ε₁ rises through zero and ε₂, with the free electrons' part, is 0.49.", "Up to 8 eV, the mean ε₂ of the transitions between bands has a local peak of 36 at 1.7 eV. It is already over 1 at 0.3 eV, the lowest energy that is looked at, so no onset is given. A clear window, in which it stays under 1 just above the plasmon, is looked for only where the plasmon lies under 5 eV.", "At 633 nm, depending on the polarisation, it reflects 75% across c and 79% along c, a contrast of 4 points.", "Between 0.5 and 5 eV, a small sphere of it in water absorbs with its most prominent peak at 1.40 eV, where its cross-section for each volume is 8.7 μm² per μm³ and ε is −5.4 + 14i for the polarisation that absorbs most. By 5 eV that cross-section has risen further, to 204. The sphere's plasmon needs ε₁ near −3.5 and a small ε₂.", "From 1.47 eV to 1.62 eV, ε₁ is negative for one polarisation and positive for another. But to count as hyperbolic it has to be larger in size than ε₂ in both, and no such range is 0.05 eV wide. Within that stretch it comes nearest at 1.52 eV, where ε is 3.0 + 24i across c and −12 + 38i along c.", "The remaining notes are on the crystal's structure and ground state.", "Another structure of this formula, one from Alexandria in space group P4/mmm, lies 23 meV per atom below the crystal."]}, "run_times": {"this_property": ["r²SCAN single point with independent-particle optics (6 atoms, 576 k-points, 75 bands, k·p interpolation between the k-points): 58 s on 4 vCPUs (Intel Xeon)."]}}